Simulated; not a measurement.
{"property": "core-level binding energies and their shifts (XPS)", "surface": "bare tetragonal SrTiO₃(001), SrO-ended", "species": "The face's own top atoms, with nothing added.", "structure_from": "r²SCAN+rVV10 in our DFT code relaxed it.", "series": ["Core levels of bare TiO₂ and SrTiO₃, changing the form and face"], "slab": "The slab was cut from the bulk crystal, with 5 planes, of which the lowest 2 are held. Its back is bare and relaxed. Here its cell has 24 Sr, 56 O and 16 Ti in all, on 1.21 nm². This slab is the plain cut of the crystal's low-temperature form, and leaves out any reconstruction of the real face.", "definition": "A binding energy is the energy that takes one electron out of that atom's core shell, with the other electrons relaxed and the nuclei held, as in the main line of an X-ray photoelectron spectrum (XPS). It counts from the clean face's vacuum level, with the substrate's own lines held where they are on the clean face, as spectra are aligned in practice. A measured spectrum counts from the sample's Fermi level, and so lies several eV lower, so it's the distances between the lines here, the substrate's included, that compare with one. A shift is this line less the other, so that a positive one is a higher binding energy. Its initial-state part is the change in the depth of the shell's Kohn–Sham level without a hole, and its final-state part is the rest, which is negative where the hole is better screened. Satellites, multiplets and vibrations are left out.", "method": "Plane-wave PAW DFT in VASP 6.6.1, in r²SCAN, HSE06 and PBEsol, all on that one structure, with a cutoff of 450 eV, real-space projectors, Gaussian smearing of 0.05 eV, a shifted 2×2 mesh, and the Coulomb kernel cut off across the vacuum. The PAW files are Sr_sv, O and Ti_sv. Each energy is the difference of two self-consistent total energies, with and without the hole (ΔSCF). The hole is spherical and has no spin, and the rest of the core is frozen. The runs have no spin. The electron leaves the slab. Our own classical correction turns the thin slab, with a hole in every cell, into a thick solid with one hole. It treats the hole as a charge in a layered dielectric (after Komsa and Pasquarello, Phys. Rev. Lett. 110, 095505, 2013), whose permittivity is the slab's own answer to a field in r²SCAN. With a hole the bands' fillings are held, with few or no empty bands, so VASP's warnings of too few bands and of their order are expected. The energy is minimised until a step gains under 3 meV, or for at most 16 steps (twice, if those still gain over 30), in PBEsol from the ground state's orbitals, and then in each other functional from the last one's. That aims at the state which grows out of the ground state, though where the hole pulls an empty level down, electrons can drift into it. HSE06 took one point of that mesh, plus r²SCAN's change from there to the whole mesh. Charges are Bader's, from critic2, and count the hole's own. They're only a rough guide to a shift, since a hole makes its atom's basin swell, and the border between two atoms of one element moves easily. A bond here is a distance within about 0.4 Å of the sum of two covalent radii.", "scale": "The calculation gives only differences, so each functional is made to match one measured line of each element, which no shift depends on: O 1s at 539.9 eV in H2O gas (as given by Ozaki et al., 2016); Sr 3d5/2 at 134.2 eV from the Fermi level in strontium (as given by the X-Ray Data Booklet), with HSE06 made to match r²SCAN on SrCp2 gas instead; Ti 2p3/2 at 453.8 eV from the Fermi level in titanium (as given by the X-Ray Data Booklet), with HSE06 made to match r²SCAN on TiCl4 gas instead. ", "known_errors": "Our lab check was on OH, water and small molecules on oxides, half of them on TiO₂. r²SCAN missed 14 measured shifts between two lines of one element in one sample by 0.30 eV on average, or 11% of their mean size (HSE06 by 0.31 eV and PBEsol by 0.29 eV), and by 1.1 at most, and had the right sign in 14 of the 14 of 0.2 eV or more. It missed 4 distances between lines of unlike elements by 0.34 eV on average, or 0.16% (HSE06 by 0.26 eV and PBEsol by 0.53 eV), and by 0.5 at most. That met our own marks. It had no case like this one, with such a species on this sort of substrate, so these values' errors may be larger. A transition metal's own line in a compound is less sure: r²SCAN missed 6 measured shifts of Ti, Cr, Fe and Co between gases by 0.45 eV on average, or 18% (HSE06 by 0.30 eV). The scale of Sr and Ti is set in a metallic crystal, and carries over to other materials less well. On such scales r²SCAN's binding energies of gases were off from measurements by -0.1 to +0.1 eV for Sn, -1.2 to -0.3 eV for Ti, -1.1 to -0.3 eV for Cr, +0.3 to +0.4 eV for Fe and +0.2 to +0.9 eV for Co (at most 0.3%), and no other element was tested. A distance between such a line and another element's has that error too, and shifts between like compounds should be surer. On the molecules by which we chose the PAW files, r²SCAN's shifts differed on average from those of all-electron PySCF, whose whole core relaxes, by 0.03 eV for O (2%; 8 molecules; 0.05 eV in the final-state part alone), 0.07 eV for Sr (7%; 3 molecules; 0.01 eV in the final-state part alone) and 0.09 eV for Ti (3%; 3 molecules; 0.10 eV in the final-state part alone). In tests on a few insulators and semiconductors, a line moved by 0.03 eV on average and 0.16 at most with the holes twice as far apart, at the same coverage (21 holes, in PBEsol); by 0.03 eV on average and 0.10 at most with a thicker slab (9 holes, in PBEsol); by 0.01 eV on average and 0.08 at most with a finer k-mesh (15 holes, in PBEsol); by 0.03 eV on average and 0.13 at most with a cutoff of 600 eV and exact projectors (9 holes, in r²SCAN). Between our thin slabs of one compound, the distance of the substrate's own lines from each other varies by up to about 0.4 eV (0.7 in SrTiO₃). A line also depends on its structure: bonds 0.02 Å shorter moved one molecule's Hf 4f by 0.22 eV.", "substrate": {"about": "Its own lines are of a hole on one atom near the clean slab's middle, which is only 4 Å under its outermost atoms, moved by their initial-state shifts to the mean of that element's atoms there.", "binding_energy_eV": {"Sr 3d5/2": {"r²SCAN": 135.56, "HSE06": 135.6, "PBEsol": 135.63}, "Ti 2p3/2": {"r²SCAN": 459.58, "HSE06": 459.83, "PBEsol": 459.38}, "O 1s": {"r²SCAN": 531.44, "HSE06": 531.41, "PBEsol": 531.76}}, "electronic_permittivity_in_the_slab's_middle_in_r²SCAN": 5.6}, "lines": [{"line": "O 1s", "atom": "O1", "which_is": "O bonded to Ti and 4 Sr", "atoms_like_it_with_itself": 8, "bond_lengths_ang": {"Ti": [1.92], "Sr": [2.75, 2.75, 2.76, 2.76]}, "height_over_the_clean_face's_outermost_heavy_atom_ang": 0.0, "binding_energy_eV": {"r²SCAN": 531.6, "HSE06": 531.55, "PBEsol": 531.88}, "shifts": [{"from": "the substrate's own line", "eV": {"r²SCAN": 0.15, "HSE06": 0.14, "PBEsol": 0.13}, "initial-state_part_in_r²SCAN_eV": 0.13, "final-state_part_in_r²SCAN_eV": 0.02}], "in_r²SCAN": {"bader_charge_without_and_with_the_hole_e": [-1.38, -0.83], "correction_for_the_hole's_images_already_included_eV": 2.3}}, {"line": "Sr 3d5/2", "atom": "Sr2", "which_is": "Sr bonded to 8 O", "atoms_like_it_with_itself": 8, "bond_lengths_ang": {"O": "2.56 to 2.76"}, "height_over_the_clean_face's_outermost_heavy_atom_ang": -0.2, "binding_energy_eV": {"r²SCAN": 136.43, "HSE06": 136.5, "PBEsol": 136.47}, "shifts": [{"from": "the substrate's own line", "eV": {"r²SCAN": 0.87, "HSE06": 0.89, "PBEsol": 0.84}, "initial-state_part_in_r²SCAN_eV": 0.74, "final-state_part_in_r²SCAN_eV": 0.13}], "in_r²SCAN": {"bader_charge_without_and_with_the_hole_e": [1.61, 2.19], "correction_for_the_hole's_images_already_included_eV": 2.28}}, {"line": "Ti 2p3/2", "atom": "Ti3", "which_is": "Ti bonded to 6 O", "atoms_like_it_with_itself": 8, "bond_lengths_ang": {"O": [1.92, 1.95, 1.95, 1.95, 1.95, 2.0]}, "height_over_the_clean_face's_outermost_heavy_atom_ang": -1.9, "binding_energy_eV": {"r²SCAN": 459.58, "HSE06": 459.83, "PBEsol": 459.38}, "why_no_shift": "In this thin slab it's one of the atoms that set the substrate's own line.", "in_r²SCAN": {"bader_charge_without_and_with_the_hole_e": [2.28, 2.06], "correction_for_the_hole's_images_already_included_eV": 2.2}}, {"line": "O 1s", "atom": "O4", "which_is": "O bonded to 2 Ti and 4 Sr", "atoms_like_it_with_itself": 16, "bond_lengths_ang": {"Ti": [1.95, 1.95], "Sr": [2.56, 2.69, 2.7, 2.82]}, "height_over_the_clean_face's_outermost_heavy_atom_ang": -2.0, "binding_energy_eV": {"r²SCAN": 532.16, "HSE06": 532.14, "PBEsol": 532.45}, "shifts": [{"from": "the substrate's own line", "eV": {"r²SCAN": 0.71, "HSE06": 0.73, "PBEsol": 0.69}, "initial-state_part_in_r²SCAN_eV": 0.5, "final-state_part_in_r²SCAN_eV": 0.21}], "in_r²SCAN": {"bader_charge_without_and_with_the_hole_e": [-1.33, -0.83], "correction_for_the_hole's_images_already_included_eV": 2.2}}], "agreement_of_the_functionals": {"shifts_whose_sign_they_agree_on": 3, "shifts_whose_sign_they_disagree_on": 0, "their_mean_span": "0.04 eV, or 7% of the shifts' mean size"}, "structure": {"about": "In Å, with z along the outward normal. The atoms with lines are numbered, and the slab's nearest atoms follow.", "cell_ang": [[11.005, 0.0, 0.0], [0.0, 11.005, 0.0], [0.0, 0.0, 18.0]], "atoms": ["O1 0.00 0.00 0.00", "Sr2 -2.76 0.00 -0.19", "Ti3 0.00 0.00 -1.92", "O4 -4.07 -1.31 -1.96", "Ti -2.75 -2.75 -1.92", "Ti -5.51 0.00 -1.92", "O 1.31 1.44 -1.96", "O -1.32 -1.44 -1.95", "O -1.44 1.31 -1.95", "O 1.43 -1.31 -1.96", "O -0.01 0.00 -3.92", "O -4.19 1.44 -1.96", "Sr -5.50 -2.75 -0.19", "Sr -2.76 0.00 -3.92", "O -4.19 -4.07 -1.96", "O -6.82 -1.44 -1.95", "Sr 0.00 -2.75 -0.19", "Sr 2.75 0.00 -0.19", "O -2.76 2.75 0.00", "O -5.50 0.00 0.00", "O -5.51 0.00 -3.92", "O -2.75 -2.75 -3.92", "Sr 0.00 2.76 -0.19", "O -2.76 -2.75 0.00", "Sr -5.51 -2.75 -3.92", "Ti -2.75 2.75 -1.92", "Sr 2.75 0.00 -3.92", "Sr 0.00 -2.75 -3.92"]}, "run_times": ["the ground state of a slab in VASP, in PBEsol and then r²SCAN, with its answer to a field (96 atoms): 642 s on 16 vCPUs (Intel Xeon).", "the ground state of a slab in VASP, in PBEsol and then r²SCAN and then HSE06 (96 atoms): 3,133 s on 16 vCPUs (AMD EPYC).", "a core hole of a slab in VASP, in PBEsol and then r²SCAN, 7 runs (96 atoms): 352 to 544 s each on 16 vCPUs (AMD EPYC, Intel Xeon).", "a core hole of a slab in VASP, in PBEsol and then r²SCAN and then HSE06, 7 runs (96 atoms): 1,021 to 1,987 s each on 16 vCPUs (AMD EPYC, Intel Xeon)."]}